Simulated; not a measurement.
{"formula": "Y3ZnGa12", "space_group": "P4/mmm", "property": "plasma frequency and Fermi velocity", "method": {"name": "r²SCAN", "program": "The DFT code and BoltzTraP2 26.3.1", "known_error": "In our tests on 28 metals, its plasma frequencies missed the measured ones by 13% in the median and were mostly too high, most of all in the magnets Fe and FeSn, at 1.7 and 2.6 times the measured."}, "notes": ["BoltzTraP2 interpolated the bands from 8192 irreducible k-points. The sums over the Fermi surface are at 300 K, without spin–orbit coupling. The plasma frequency is Drude's, unscreened. All electrons are taken to have one mean free path λ, which isn't calculated. Correlations that make electrons heavier are left out."], "values": {"plasma_frequency_eV": 5.4, "rms_fermi_velocity_1e5_m_per_s": 8.07, "resistivity_times_mean_free_path_1e-16_ohm_m2": 14.9, "lowest_plasma_frequency_eV": 3.88, "highest_plasma_frequency_eV": 6.01, "resistivity_times_mean_free_path_along_best_axis_1e-16_ohm_m2": 12.5, "resistivity_times_mean_free_path_along_worst_axis_1e-16_ohm_m2": 23.6}, "structure": {"cell": {"a": 4.215, "c": 16.796}, "sites": [["Y", "1a", 0, 0, 0], ["Y", "2g", 0, 0, 0.2595], ["Zn", "1b", 0, 0, 0.5], ["Ga", "1c", 0.5, 0.5, 0], ["Ga", "1d", 0.5, 0.5, 0.5], ["Ga", "2h", 0.5, 0.5, 0.2407], ["Ga", "4i", 0, 0.5, 0.1286], ["Ga", "4i", 0, 0.5, 0.3914]], "relaxed_in": "r²SCAN", "starting_structure": "a calculated one from the Alexandria database"}, "ground_state": {"method": "r²SCAN", "program": "dft", "energy_above_hull_meV_per_atom": 95, "magnetic_order": "none"}, "notes_on_the_results": {"notes": ["The plasma frequency is 6.01 eV in the ab plane and 3.88 along c, with a root mean square of 5.40. On their own k-mesh, these sums have 0.32 states per eV and atom at the Fermi level.", "The resistivity times λ is 12.5 × 10⁻¹⁶ Ω m² in the ab plane and 23.6 along c, with a harmonic mean of 14.9."]}, "run_times": {"this_property": ["r²SCAN single point with band energies, 18 runs (16 atoms, 196 k-points): from 9 s (bands at 40 k-points) to 99 s (bands at 1,638 k-points) on 16 vCPUs, summing to 14 min.", "BoltzTraP2, band interpolation and Boltzmann transport, 6 runs (16 atoms, 7 bands): from 6 s (40 irreducible k-points) to 70 s (3,036 irreducible k-points) on 4 vCPUs (Intel Xeon), summing to 2.0 min.", "BoltzTraP2, band interpolation and Boltzmann transport (16 atoms, 7 bands, 8,192 irreducible k-points): 9.1 min on 32 vCPUs (AMD EPYC).", "Together these used 8.8 vCPU-hours."]}}